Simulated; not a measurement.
{"guest": "B", "face": "C54-TiSi₂(111)", "about": "B in place of Ti, from the face inwards. That bears on whether it gathers at the face of a growing film of TiSi2, or is buried in it. The face was cut from the crystal with a = 4.81, b = 8.27, c = 8.54 Å, with Si outermost.", "method": "Plane-wave PAW DFT in VASP 6.6.1, with its usual datasets at 450 eV. rev-vdW-DF2 made the structures, from the proposals of the learned potential PET-MAD. RPBE, BEEF-vdW and r²SCAN+rVV10 are single points on those, with all lengths scaled to each one's own lattice. The face is an ideal one, in a small cell with no other defect, and energies are electronic unless they say otherwise. The slab is Ti18Si36, 10.6 Å thick with its lowest 15 atoms held, in a cell of 0.68 nm² by 24.4 Å. Its k-mesh is 3×2 shifted for structures and 5×4 shifted for energies, which are extrapolated from a Gaussian smearing of 0.2 eV, and have a dipole correction. The slab's runs have no spin, and each state was tested for a magnet from one start in rev-vdW-DF2. As the clean slab relaxed, an atom moved by 1.07 Å from the ideal cut. Against rev-vdW-DF2's, lengths are +0.7% in RPBE, -0.1% in BEEF-vdW, -0.4% in r²SCAN+rVV10. The guest is counted from BH3 less 3/2 H2, in the gas, and the atom that it replaces from solid Ti, which needn't be in equilibrium with this compound.", "search": "One Ti atom was replaced in each of 3 of its planes. At each site, PET-MAD relaxed 32 starts up to 1.5 Å off the site, and DFT the lowest one or two that stayed within 2.4 Å of it and left the other atoms on theirs. Any structure in which whole planes of the film had slid was set aside, even if lower, since these values are for the unfaulted film. The guest may be lower between the atoms, on top of the face, or where a neighbour has filled the site, none of which is sought here, and nor is any barrier.", "known_errors": ["Our check against measurements, mostly quoted ones, had only lone atoms in pure metals, with no halogen and only two on a lattice site. It added the interstitials' zero-point energies. For the deepest H's energy against the enthalpy of solution in the bulk, in 14 cases (H), rev-vdW-DF2 was off by a mean 0.11 eV (24% of their mean size), and by 21% in the changes between them, which met our mark. The first figure is 42% in RPBE, 52% in BEEF-vdW and 23% in r²SCAN+rVV10. For the face's state against the deepest, beside the enthalpy of segregation, in 15 cases (C, S, Si and H), rev-vdW-DF2 was off by a mean 0.29 eV (23% of their mean size), and by 56% in the changes between them, which missed our mark. The first figure is 25% in RPBE, 25% in BEEF-vdW and 30% in r²SCAN+rVV10. Those on a lattice site were off by 0.70 eV (50%) and 0.75 eV (79%), against measurements that we had marked beforehand as weak.", "In random samples, the differences between a case's states and tops moved by a mean 0.01 eV (1% of their mean size) and at most 0.10 eV, in 174 cases, with two more k-points each way in rev-vdW-DF2. Lone atoms' formation energies then moved by a mean 0.01 eV (1% of their mean size) and at most 0.14 eV, in 171 cases. The Bader charges' grid wasn't tested.", "Our DFT code, a second code with its own datasets, differed on the energies between states and tops by a mean 0.02 eV (1% of their mean size) and at most 0.14 eV, in 122 cases, and in r²SCAN+rVV10 by a mean 0.02 eV (1% of their mean size) and at most 0.15 eV, in 122 cases. It didn't repeat the formation energies.", "On lattice sites, a larger slab moved those differences in rev-vdW-DF2 by a mean 0.11 eV (13% of their mean size) and at most 0.53 eV, in 18 cases, and the formation energies by a mean 0.09 eV (5% of their mean size) and at most 0.59 eV, in 20 cases.", "Between the atoms, a larger slab moved those differences in rev-vdW-DF2 by a mean 0.08 eV (4% of their mean size) and at most 0.37 eV, in 9 cases, and the formation energies by a mean 0.05 eV (4% of their mean size) and at most 0.20 eV, in 9 cases.", "With three times the starts, on the same potential, 1 of 119 states and 1 of 15 tops were new or over 0.05 eV lower."], "sites": [{"site_under_the_outermost_atoms_Å": 1.0, "the_guest_lies": "beside or over the vacancy, rather than in it", "formation_energy_eV": {"rev-vdW-DF2": 1.92, "RPBE": 2.08, "BEEF-vdW": 2.09, "r²SCAN+rVV10": 2.25, "range": "0.33 eV, 16% of their mean size", "signs": "agree"}, "energy_over_that_at_4.7_Å_eV": {"rev-vdW-DF2": -1.76, "RPBE": -1.77, "BEEF-vdW": -1.83, "r²SCAN+rVV10": -1.84, "range": "0.08 eV, 4% of their mean size", "signs": "agree"}, "in_rev-vdW-DF2": {"move_off_the_site_Å": 0.99, "height_over_the_clean_face's_outermost_atoms_Å": -1.38, "nearest_neighbours_Å": {"Si": [2.1, 2.11, 2.13, 2.14, 2.37], "Ti": [2.24]}, "bader_charge_e": -1.44, "largest_move_of_a_film_atom_Å": 1.48, "it_and_its_neighbours_Å": "B 0.00 0.00 -1.38; Si -1.64 -0.12 -0.07; Si 1.96 0.13 -0.61; Si 0.42 0.09 -3.47; Si 0.39 -1.69 -0.13; Ti 0.51 2.13 -1.83; Si -1.88 1.17 -2.23"}}, {"site_under_the_outermost_atoms_Å": 1.8, "the_guest_lies": "beside or over the vacancy, rather than in it", "formation_energy_eV": {"rev-vdW-DF2": 2.92, "RPBE": 3.11, "BEEF-vdW": 3.16, "r²SCAN+rVV10": 3.32, "range": "0.40 eV, 13% of their mean size", "signs": "agree"}, "energy_over_that_at_4.7_Å_eV": {"rev-vdW-DF2": -0.76, "RPBE": -0.75, "BEEF-vdW": -0.77, "r²SCAN+rVV10": -0.77, "range": "0.02 eV, 3% of their mean size", "signs": "agree"}, "in_rev-vdW-DF2": {"move_off_the_site_Å": 1.29, "height_over_the_clean_face's_outermost_atoms_Å": -0.99, "nearest_neighbours_Å": {"Si": [1.99, 2.11, 2.14, 2.17], "Ti": [2.2]}, "bader_charge_e": -1.42, "largest_move_of_a_film_atom_Å": 1.33, "it_and_its_neighbours_Å": "B 0.00 0.00 -0.99; Si 0.69 -1.87 -1.05; Si -2.10 0.05 -0.75; Si 1.43 0.92 -2.30; Si 1.62 0.88 0.16; Ti -0.64 2.11 -0.98"}}, {"site_under_the_outermost_atoms_Å": 4.7, "the_guest_lies": "beside or over the vacancy, rather than in it", "formation_energy_eV": {"rev-vdW-DF2": 3.68, "RPBE": 3.85, "BEEF-vdW": 3.93, "r²SCAN+rVV10": 4.08, "range": "0.40 eV, 10% of their mean size", "signs": "agree"}, "in_rev-vdW-DF2": {"move_off_the_site_Å": 1.13, "height_over_the_clean_face's_outermost_atoms_Å": -4.79, "nearest_neighbours_Å": {"Si": [2.1, 2.17, 2.18, 2.29, 2.37], "Ti": [2.2]}, "bader_charge_e": -1.16, "largest_move_of_a_film_atom_Å": 0.56, "it_and_its_neighbours_Å": "B 0.00 0.00 -4.79; Si -1.38 0.73 -3.39; Si -0.47 1.72 -6.03; Si 1.16 1.28 -3.46; Ti -2.02 -0.31 -5.62; Si -0.38 -2.23 -4.41; Si 0.47 -1.29 -6.72"}}], "doubts": ["Some of these results are doubtful; see the notes after them."], "notes_on_the_results": {"doubts": ["The state at 1.0 Å has one of the film's atoms 1.5 Å off its site, so its energy includes that rearrangement.", "The state at 1.8 Å has one of the film's atoms 1.3 Å off its site, so its energy includes that rearrangement.", "The state at 1.8 Å isn't the lowest that was found. A structure with the guest over 2.4 Å from the site lies 0.56 eV lower, in rev-vdW-DF2 on the structures' mesh, and such structures weren't sought for themselves.", "The state at 4.7 Å isn't the lowest that was found. A structure with the guest over 2.4 Å from the site lies 0.47 eV lower, in rev-vdW-DF2 on the structures' mesh, and such structures weren't sought for themselves."]}, "run_times": ["rev-vdW-DF2 single points on a crystal at several volumes in VASP, 2 runs (2 to 6 atoms): 539 to 784 s each on 16 vCPUs (AMD EPYC).", "RPBE single points on a crystal at several volumes in VASP, 2 runs (2 to 6 atoms): 63 to 281 s each on 16 vCPUs (AMD EPYC).", "BEEF-vdW single points on a crystal at several volumes in VASP, 2 runs (2 to 6 atoms): 542 to 917 s each on 16 vCPUs (AMD EPYC).", "r²SCAN+rVV10 single points on a crystal at several volumes in VASP, 2 runs (2 to 6 atoms): 160 to 1,004 s each on 16 vCPUs (AMD EPYC).", "a search with the learned potential PET-MAD, 4 runs (54 atoms): 59 to 122 s each on 16 vCPUs (AMD EPYC).", "rev-vdW-DF2 relaxation of a slab in VASP, with the learned potential PET-MAD choosing the steps, 11 runs (54 atoms): 446 to 1,169 s each on 16 vCPUs (AMD EPYC).", "rev-vdW-DF2 single point on a slab in VASP, with Bader's charges by critic2, 5 runs (54 atoms): 386 to 762 s each on 16 vCPUs (AMD EPYC, Intel Xeon).", "RPBE, BEEF-vdW and r²SCAN+rVV10 single points on a slab in VASP, 4 runs (54 atoms): 1,650 to 2,809 s each on 16 vCPUs (AMD EPYC, Intel Xeon).", "rev-vdW-DF2 test for spin in VASP, 4 runs (54 atoms): 650 to 1,102 s each on 16 vCPUs (AMD EPYC, Intel Xeon).", "rev-vdW-DF2 relaxation of a molecule, and its single points in four functionals, in VASP, 2 runs (2 to 4 atoms): 132 to 462 s each on 16 vCPUs (AMD EPYC)."]}